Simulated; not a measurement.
{"formula": "C26H30Cl2F2N4O2Pd", "space_group": "P-1", "property": "band gap", "method": {"name": "HSE06, without phonons or spin–orbit coupling, but for the values that name the coupling", "program": "dft", "known_error": ""}, "notes": ["If this gap lies between the filled and the empty d levels of Pd, excitations within that shell can absorb light far below it.", "Coordinates of k are in the reciprocal axes of the conventional cell."], "structure": {"cell": {"a": 7.058, "b": 9.301, "c": 10.74, "alpha": 107.43, "beta": 103.42, "gamma": 102.59}, "sites": [["N", "2i", 0.2221, 0.201, 0.1375], ["N", "2i", 0.2627, 0.1148, 0.32], ["H", "2i", 0.0469, 0.3929, 0.6442], ["H", "2i", 0.0354, 0.4002, 0.0569], ["H", "2i", 0.1119, 0.8174, 0.2825], ["H", "2i", 0.2005, 0.5049, 0.2288], ["H", "2i", 0.1661, 0.2271, 0.8825], ["H", "2i", 0.2374, 0.9135, 0.7792], ["H", "2i", 0.1574, 0.0114, 0.2521], ["H", "2i", 0.2621, 0.5553, 0.0938], ["H", "2i", 0.3894, 0.1323, 0.7055], ["H", "2i", 0.3645, 0.6484, 0.8263], ["H", "2i", 0.4034, 0.375, 0.9329], ["H", "2i", 0.377, 0.6383, 0.5975], ["H", "2i", 0.399, 0.1874, 0.9424], ["H", "2i", 0.4098, 0.4623, 0.7643], ["H", "2i", 0.4428, 0.4648, 0.3965], ["Pd", "1a", 0, 0, 0], ["C", "2i", 0.0459, 0.7234, 0.4306], ["C", "2i", 0.0821, 0.7544, 0.5698], ["C", "2i", 0.1336, 0.8441, 0.3914], ["C", "2i", 0.1947, 0.4565, 0.1214], ["C", "2i", 0.2082, 0.8978, 0.6714], ["C", "2i", 0.252, 0.9935, 0.4902], ["C", "2i", 0.292, 0.0174, 0.6299], ["C", "2i", 0.3188, 0.2234, 0.263], ["C", "2i", 0.3158, 0.3384, 0.1021], ["C", "2i", 0.3212, 0.2776, 0.9558], ["C", "2i", 0.3359, 0.1331, 0.457], ["C", "2i", 0.47, 0.5893, 0.7893], ["C", "2i", 0.4929, 0.374, 0.3339], ["O", "2i", 0.4546, 0.2576, 0.5448], ["Cl", "2i", 0.2411, 0.869, 0.0263], ["F", "2i", -0.0076, 0.6392, 0.6086]], "relaxed_in": "r²SCAN+rVV10", "starting_structure": "a measured one from the Crystallography Open Database"}, "values": {"band_gap_eV": 3.9, "gap_type": "indirect, but nearly direct", "valence_top_at": "zone-boundary point k = (0, 0, 0.5)", "conduction_bottom_at": "Γ", "least_direct_gap_eV": 3.92, "least_direct_gap_at": "zone-boundary point k = (0, 0, 0.5)", "band_gap_with_spin_orbit_eV": 3.85}, "ground_state": {"method": "r²SCAN+rVV10", "program": "dft", "energy_above_hull_meV_per_atom": 197, "band_gap_eV": 2.73, "magnetic_order": "none"}, "notes_on_the_results": {"notes": ["The gap with spin–orbit coupling is HSE06's, less the 0.05 eV that the coupling takes from the gap in r²SCAN on this structure.", "The remaining notes are on the crystal's structure and ground state.", "Its volume ends 5% smaller than in the measured structure from which it began. The calculation leaves out thermal and zero-point expansion."]}, "run_times": {"this_property": ["HSE06 single point with band energies (67 atoms, 20 k-points, bands at 6 k-points): 82 s on 32 vCPUs (Intel Xeon).", "r²SCAN single point, 2 runs (67 atoms): 8 s (20 k-points) and 44 s (80 k-points) on 16 vCPUs.", "r²SCAN single point with band energies, 2 runs (67 atoms, 20 k-points): 16 s (bands at 53 k-points) and 27 s (bands at 76 k-points) on 16 vCPUs (AMD EPYC).", "r²SCAN+SOC single point with band energies (67 atoms, 20 k-points, with a search for the band edges over many further k-points): 32 s on 16 vCPUs (AMD EPYC).", "Together these used 78 vCPU-minutes.", "Of these, the runs added for a study of the band edges with spin–orbit coupling (methods run: r²SCAN, r²SCAN+SOC) used 34 vCPU-minutes.", "A calculation may also rest on runs that weren't added for it."]}}